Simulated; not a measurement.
{"formula": "VSi2", "space_group": "P6_422", "property": "relaxed structure and ground state", "method": {"name": "PBE", "program": "dft", "in_general": "The crystal is relaxed with density functional theory in a plane-wave PAW code, using PBE, a GGA functional, with spin. DFT starts from a learned potential's guess (PET-MAD or PET-OMat) where that lies near the starting structure, and from the starting structure too where the guess goes far. A few collinear magnetic orders are tried wherever a moment survives, and the relaxation keeps the starting symmetry unless such an order lowers it. All this is at 0 K, for perfectly ordered crystals, without zero-point energy, spin–orbit coupling, a Hubbard U or long-range dispersion forces."}, "structure": {"cell": {"a": 4.566, "c": 6.365}, "sites": [["V", "3c", 0.5, 0, 0], ["Si", "6i", 0.1628, 0.3256, 0]], "relaxed_in": "PBE", "starting_structure": "a measured one from the Crystallography Open Database", "before_relaxation": {"space_group": "P6_422", "cell": {"a": 4.573, "c": 6.374}, "sites": [["V", "3c", 0.5, 0, 0], ["Si", "6i", 0.1626, 0.3252, 0]]}}, "values": {"volume_Å3_per_atom": 12.77, "density_g_per_cm3": 4.64, "formation_energy_eV_per_atom": -0.484, "band_gap_eV": 0.0, "magnetic_order": "none"}, "measured": ["Measured at an unlisted temperature: a = 4.573 Å and c = 6.374 Å (Materials Research Society Symposia Proceedings 646 N4.3.1, 2001; COD 1532198). The relaxed volume is 0.5% smaller. In the measured cell, the relaxed fractional coordinates put every atom within 0.01 Å of its measured place."], "notes_on_the_results": {"notes": ["Relaxed VSi₂: space group P6_422, 9 atoms in the primitive cell, 12.77 Å³ per atom, 4.64 g/cm³", "Neighbours: V has 10 Si (4 at 2.51, 4 at 2.62 and 2 at 2.67 Å) and 4 V at 3.12 Å. Si has 5 Si (2 at 2.48, 1 at 2.57 and 2 at 2.67 Å) and 5 V (2 at 2.51, 2 at 2.62 and 1 at 2.67 Å).", "Formation energy: −0.484 eV per atom, from bcc V (space group Im-3m) and Si (space group Fd-3m).", "Magnetism: no moments. No lower state came from starting with parallel or opposed spins.", "Band gap (PBE): none, so it is a metal. The density of states at the Fermi level, averaged over about 0.1 eV, is 0.70 per eV per atom."]}, "run_times": {"this_calculation": ["PBE single point, 9 runs: from 3 s (9 atoms, 384 k-points, light settings) to 33 s (18 atoms, 192 k-points, spin-polarised, light settings) on 4 vCPUs (AMD EPYC), summing to 1.9 min.", "PBE single point, 2 runs (18 atoms, 192 k-points, spin-polarised, light settings): 20 to 23 s each on 16 vCPUs (Intel Xeon).", "PBE relaxation, 2 runs (9 atoms, 4 steps): 13 s (384 k-points) and 1.8 min (968 k-points) on 4 vCPUs.", "PBE single point with band energies (9 atoms, 486 k-points, bands at 182 k-points): 40 s on 4 vCPUs (Intel Xeon).", "Together these used 30 vCPU-minutes."]}}